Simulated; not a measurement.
{"formula": "Sm2Te4O11", "space_group": "C2/c", "property": "band gap under pressure", "method": {"name": "r²SCAN, from cells of slightly less and more volume with the shape and atoms relaxed, at 0 K", "program": "our DFT code", "known_error": "In our tests of r²SCAN on nine mostly stiff crystals without moments, the gap's dE/d ln V was on average 1.0 eV from the measured one and its dE/dP 7 meV per GPa, though a soft crystal's error per GPa can be many times that; none of those tests used our PAW files with 4f in the core."}, "notes": ["With 4f held in the core, the band edges are those of the other electrons, and the real crystal may have a 4f level between them.", "The slopes leave out spin–orbit coupling, which can change them.", "The remaining notes are on the crystal's structure and ground state.", "Sm is calculated as trivalent, with its 4f electrons held in the core, so their moment and levels are left out. Its PAW file is pslibrary's, regenerated with an added f projector that was set by agreement with VASP.", "Sm's empty 4f level may really lie below the conduction band, and narrow the gap.", "The gap in r²SCAN is usually too narrow, unless a real 4f level lies inside it.", "The ground state's values with spin–orbit coupling are our DFT code's without it, plus the changes that VASP finds in r²SCAN, since our DFT code can't add it with our PAW files that hold 4f electrons in the core."], "caution": "Some of these results are doubtful; see the notes after them.", "structure": {"cell": {"a": 12.563, "b": 5.202, "c": 16.299, "beta": 105.55}, "sites": [["Sm", "8f", 0.118, 0.2465, 0.037], ["Te", "8f", 0.1198, 0.2233, 0.6997], ["Te", "8f", 0.1304, 0.2197, 0.3736], ["O", "4e", 0, 0.6519, 0.25], ["O", "8f", 0.0245, 0.0887, 0.5982], ["O", "8f", 0.0718, 0.3831, 0.4542], ["O", "8f", 0.1462, 0.4471, 0.1694], ["O", "8f", 0.2078, 0.0418, 0.9445], ["O", "8f", 0.2525, 0.4337, 0.3733]], "relaxed_in": "r²SCAN", "starting_structure": "a measured one from the Crystallography Open Database"}, "values": {"gap_slope_with_pressure_meV_per_GPa": null, "gap_slope_with_log_volume_eV": null, "least_direct_gap_slope_with_log_volume_eV": 1.78, "hydrostatic_bulk_modulus_GPa": 52.5}, "ground_state": {"method": "r²SCAN", "program": "our DFT code", "energy_above_hull_meV_per_atom": 0, "band_gap_eV": 3.82, "band_gap_with_spin_orbit_eV": 3.79, "magnetic_order_without_4f_moments": "none"}, "notes_on_the_results": {"notes": ["With 2% less and more volume (steps of 0.02 in ln V), and the shape and atoms relaxed, the pressure changes by +1.14 and −0.96 GPa, which is a bulk modulus of 52.5 GPa. Each 1% of volume changes a by 0.19%, b by 0.23% and c by 0.45%, and the angles too.", "The r²SCAN gap changes by −28 meV when squeezed and by +17 meV when stretched. Those make no single slope. The squeezed side alone gives a dE/d ln V of 1.38 eV and the stretched side 0.87, and neither counts as a result.", "The least direct gap changes by −40 meV when squeezed and by +31 meV when stretched, so its dE/d ln V is 1.78 eV and its dE/dP is −33.8 meV per GPa."]}, "run_times": {"this_property": ["Our DFT code, r²SCAN relaxation in a fixed cell, 7 runs (34 atoms, 98 k-points): from 45 s (1 step) to 2.8 min (7 steps) on 16 vCPUs, summing to 10 min.", "Our DFT code, r²SCAN single point with band energies, 3 runs (34 atoms, 25 k-points, bands at 29 k-points): 15 to 23 s each on 16 vCPUs (Intel Xeon), summing to 53 s.", "Together these used 3.0 vCPU-hours."]}}